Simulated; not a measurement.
{"formula": "Sr2SiO4", "space_group": "P2_1/c", "property": "point defect", "of": {"defect": "Sr vacancy", "site": ["Sr", "4e", 0.3135, 0.1579, 0.0767]}, "method": {"name": "HSE06 supercell at one k-point, with the atoms relaxed from where r²SCAN left them after a search in PBEsol, and corrected for its size, with r²SCAN's changes of energy in a larger supercell of 252 atoms", "program": "VASP 6.6.1, with our DFT code for the band gap and the permittivities, and pydefect 0.10.1 for the correction", "known_error": "This sort of defect wasn't checked systematically, but donors' levels deeper than 0.1 eV were 0.3 eV from measured ones on average, and anion vacancies' 0.5 eV; it binds localised holes less deeply than our study in r²SCAN, by up to 2 eV in the widest gaps; those tests had no larger supercell and no relaxation in the hybrid."}, "notes": ["Each charge's spin was chosen at a k-point that splits degenerate levels, and in PBEsol unless another came close there, so a higher one may be the true one. Only the nearest neighbours are listed, so longer bonds may be left out. An element's sites are numbered in the order in which the structure lists them.", "The remaining notes are on the crystal's structure and ground state.", "The gap in r²SCAN is typically 20 to 30% too narrow, by our tests."], "caution": "Some of these results are doubtful; see the notes after them.", "values": {"host_band_gap_eV": 6.34, "stable_charges": [2, 0, -1, -2], "transition_levels": [{"charges": "+2/0", "above_valence_band_eV": 0.28, "below_conduction_band_eV": 6.06}, {"charges": "0/-1", "above_valence_band_eV": 0.94, "below_conduction_band_eV": 5.4}, {"charges": "-1/-2", "above_valence_band_eV": 1.25, "below_conduction_band_eV": 5.09}], "capture_of_a_carrier": {"charge_before": -1, "captures": "electron", "zero_phonon_line_eV": 5.09, "relaxation_energy_eV": 1.68, "mean_phonon_energy_meV": 70, "huang_rhys_factor": 24.1, "classical_barrier_to_nonradiative_capture_eV": 1.72, "emission_peak_if_radiative_eV": 3.41, "emission_width_at_300_K_eV": 0.86}}, "structure": {"cell": {"a": 5.672, "b": 7.089, "c": 11.007, "beta": 117.84}, "sites": [["Sr", "4e", 0.0296, 0.0004, 0.3026], ["Sr", "4e", 0.3135, 0.1579, 0.0767], ["Si", "4e", 0.3394, 0.7212, 0.0812], ["O", "4e", 0.155, 0.6773, 0.6411], ["O", "4e", 0.2428, 0.6817, 0.4291], ["O", "4e", 0.2908, 0.0042, 0.5699], ["O", "4e", 0.3459, 0.2307, 0.8222]], "relaxed_in": "r²SCAN", "starting_structure": "a calculated one from the Materials Project"}, "ground_state": {"method": "r²SCAN", "program": "our DFT code", "energy_above_hull_meV_per_atom": 0, "magnetic_order": "none"}, "notes_on_the_results": {"notes": ["Charges from +2 to −2 were calculated, in a supercell of 112 atoms whose images lie 12.1 Å apart. There, at one mean-value k-point, away from Γ, VASP relaxed 90 defect structures with PBEsol, and then, with r²SCAN, the best at each charge that the defect held. A relaxation stops, often at its first step in the second functional, once it is predicted to gain under 4 meV more in the first or 8 meV in the second, and that gain is counted. One that runs out of steps may have up to 50 meV left. The size correction (after Kumagai and Oba) uses a static permittivity of 9.8 to 14.8 by axis. Each of two sites of Sr had its own search through the charges. The numbers here are for the site Sr2, on which the defect costs least in r²SCAN, to within 0.1 eV, in mid-gap.", "VASP then relaxed the perfect cell and six of the defect's structures in HSE06, on the same lattice. The perfect cell's atoms moved by up to 0.02 Å, which gained 0.04 eV, and the defect's structures were given the same moves beforehand. The valence-band top is the perfect cell's highest level, moved by r²SCAN's step from its k-point to the true top, and the gap of 6.3 eV is HSE06's by our DFT code.", "With r²SCAN, VASP also relaxed the states that are stable or nearly so in a larger supercell, of 252 atoms whose images lie 15.3 Å apart, and corrected them likewise. That changed their energies by +0.06 eV at +1, +0.02 eV at 0, +0.01 eV at −1 and +0.03 eV at −2. HSE06 wasn't run in that cell, and its energies at those charges are given the same changes.", "As the Fermi level rises through the gap, the defect's charge goes from +2 to 0, then −1, then −2. (+2/0) lies 0.28 eV above the valence-band top and 6.06 eV below the conduction-band bottom. It takes more than one electron at once (negative U), and there the charge +1 lies 0.24 eV higher. (0/−1) lies 0.94 eV above the valence-band top and 5.40 eV below the conduction-band bottom. (−1/−2) lies 1.25 eV above the valence-band top and 5.09 eV below the conduction-band bottom.", "Counting from the valence-band top, the study from r²SCAN's energies, in the same gap, has (0/−1) unsettled at 0.06 eV; (−1/−2) at 1.95 eV. That study's energy at a charge of −1 isn't plain r²SCAN's, whose self-interaction tends to spread a carrier. The trapped hole's energy is taken from its orbital, as calculated in the same structure without that carrier.", "At a charge of −2, its 6 nearest O (at first 2.39 to 2.83 Å away) move by 0.1 to 0.3 Å outwards. At a charge of −1, with one unpaired electron and 87% of the atoms' spin on two O, its 6 nearest O (at first 2.39 to 2.83 Å away) move by 0.1 to 0.3 Å outwards. At a charge of 0, one O atom nearby moves 1.8 Å, and then has 1 O at 1.45 Å and 1 Si at 1.73 Å, while one other O atom moves 1.8 Å towards the site. At a charge of +2, with two unpaired electrons and 83% of the atoms' spin on three O, one O atom nearby moves 1.8 Å, and then has 1 O at 1.33 Å, while one other O atom moves 1.0 Å towards the site.", "The defect's own relaxation in HSE06 gained 0.11 eV at +2, 0.18 eV at +1, 0.05 eV at 0, 0.03 eV at −1 and 0.02 eV at −2. With self-interaction taken out, the study in r²SCAN traps a hole 1.95 eV from the valence-band top, at a charge of −1. Methods can differ by half an eV or more on such a carrier, even on one structure.", "At a charge of −1 the defect can capture an electron from the conduction-band bottom, which frees 5.09 eV. The atoms then move, by 4.4 amu^½ Å in mass-weighted distance, and give 1.68 eV to phonons, so the emission peaks at 3.41 eV. Of that relaxation, 0.39 eV is the correction for the cell's size, mostly for the ions' polarisation beyond it. The motion and its forces are only those within the cell. By the forces that set off that motion, the phonons' mean energy is 70 meV, and so the Huang–Rhys factor is 24. That makes the band 0.81 eV wide at half its height in the cold, and 0.86 eV at 300 K. The two states' parabolas cross 1.7 eV up, which is the classical barrier to capture without light. Any error in HSE06's gap passes into these energies. Stiff modes rule the phonons' mean energy, so the Huang–Rhys factor is a lower bound. In our one test, HSE06 put the emission of C in GaN 0.6 eV too low.", "At a charge of 0 or above, the vacancy's holes can bond the anions around it in many ways. So further starting structures brought those anions together, or moved one towards the empty site. The most promising new structures, if any, were also relaxed in r²SCAN, and count where it finds them clearly lower. A still lower one isn't ruled out. That near the valence-band top, and at so high a charge, (+2/0) may not lie in the gap at all, given the error of the correction for the cell's size.", "The levels on the other site are only for information, and are from r²SCAN's energies in the first supercell, counted from HSE06's valence-band top. On Sr1 it costs 0.86 eV more in mid-gap, and has (0/−1) at 1.17 eV; (−1/−2) at 1.35 eV.", "HSE06 often makes so wide a gap too narrow, by a few tenths of an eV or, in the widest, by over 2 eV, so levels may lie further from one edge or both than is given, and one just inside the true gap may be missed."]}, "run_times": {"this_property": ["Our DFT code, r²SCAN single point (28 atoms, 24 k-points): 17 s on 4 vCPUs (AMD EPYC).", "Our DFT code, HSE06 single point with band energies (28 atoms, 18 k-points, bands at 6 k-points): 2.5 min on 16 vCPUs (AMD EPYC).", "Our DFT code, r²SCAN single point with band energies (28 atoms, 48 k-points, bands at 4 k-points): 12 s on 16 vCPUs (AMD EPYC).", "Our DFT code, r²SCAN DFPT Γ-point phonons, permittivity and Born charges with their ground state (28 atoms, 24 k-points, further k-points of its own for the field's response): 69 s on 16 vCPUs (AMD EPYC).", "pydefect, finite-size charge corrections, 80 runs: 2 to 12 s each on 4 vCPUs, summing to 3.5 min.", "Its runs, timed or not, include those on the perfect crystal, and the semilocal search for the defect's structures."]}}